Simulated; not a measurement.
{"formula": "VCu5Zn4", "space_group": "P4/mmm", "property": "Bader charges", "method": {"name": "r²SCAN, with Bader's analysis of the density", "program": "our DFT code", "known_error": "In our tests on over 100 crystals, our DFT code's and VASP's mean charges of an element differed by 0.01 e in the median, and by about 0.3 e at most, in perchlorates, where our DFT code's match a calculation with all the electrons."}, "notes": ["Sites are numbered by element in the order of the structure's list, and are given only where an element's atoms differ by 0.05 e or more.", "A Bader charge is not an oxidation state: in a salt it's usually smaller, and in an alloy it also counts how the atoms share the space.", "Our own script averages the atoms' charges, and gives any maximum of the density on a bond between two like atoms of a non-metal or metalloid to those atoms.", "Electrons between the atoms, as in an electride, count as an atom's unless the density has a maximum there.", "The remaining notes are on the crystal's structure and ground state.", "r²SCAN can give a metal moments that are too large, or that the real one lacks, and can choose the wrong order."], "values": {"mean_charges_e": {"V": 0.85, "Cu": -0.3, "Zn": 0.16}, "charges_of_unlike_sites_e": {"Cu1": -0.17, "Cu2": -0.5, "Cu3": -0.16}, "mean_basin_volumes_Å3": {"V": 11.4, "Cu": 13.1, "Zn": 12.2}}, "structure": {"cell": {"a": 2.762, "c": 16.461}, "sites": [["V", "1a", 0, 0, 0], ["Cu", "1d", 0.5, 0.5, 0.5], ["Cu", "2h", 0.5, 0.5, 0.1066], ["Cu", "2h", 0.5, 0.5, 0.3032], ["Zn", "2g", 0, 0, 0.2037], ["Zn", "2g", 0, 0, 0.4019]], "relaxed_in": "r²SCAN", "starting_structure": "a calculated one from the Alexandria database"}, "ground_state": {"method": "r²SCAN", "program": "our DFT code", "energy_above_hull_meV_per_atom": 32, "magnetic_order": "antiferromagnetic"}, "repeats": [{"of": "Bader's analysis", "report": ["The program critic2 divided VASP's r²SCAN density of our DFT code's structure among the atoms by Bader's method.", "Bader charges, in e, as each element's mean: V +0.82, Cu −0.31 and Zn +0.18.", "Where an element's atoms differ, their charges by site are: Cu1 −0.19, Cu2 −0.50 and Cu3 −0.18."]}], "run_times": {"this_property": ["Our DFT code, r²SCAN single point with Bader charges (20 atoms, 324 k-points, spin-polarised): 56 s on 16 vCPUs (Intel Xeon)."]}}